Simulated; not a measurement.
{"formula": "SrCuScS3", "space_group": "Cmcm", "property": "spin–orbit splittings at the band edges", "method": {"name": "r²SCAN with spin–orbit coupling", "program": "dft", "known_error": "In our tests on 11 semiconductors with no atom heavier than tellurium, r²SCAN's split-off energies were typically 5% under the measured ones (in Carrier and Wei, arXiv:cond-mat/0403409), while its gaps are usually too narrow, and its spin splittings have had only one test against measurement (Sakano et al., arXiv:1205.3005)."}, "notes": ["The bands, and so the gap, were made self-consistent with spin–orbit coupling, with no atom moved.", "The crystal has an inversion, which with time reversal keeps every level twofold, so no band's spins are split.", "Coordinates of k are in the reciprocal axes of the conventional cell.", "The remaining notes are on the crystal's structure and ground state.", "r²SCAN puts Cu's and Ag's filled d levels too high, so such a compound's gap is typically 0.6 to 1.1 eV too narrow, and can close."], "values": {"r²SCAN_gap_without_the_coupling_eV": 1.16, "r²SCAN_gap_with_the_coupling_eV": 1.15, "valence_top_at": "Γ", "conduction_bottom_at": "zone-boundary point k = (0, 1, 0)", "valence_spin_splitting_meV": 0, "valence_spin_splitting_coefficient_α_eV_Å": 0, "conduction_spin_splitting_meV": 0, "conduction_spin_splitting_coefficient_α_eV_Å": 0}, "measured": ["Measured: band gap 2.24 eV (powder, diffuse reflectance)."], "structure": {"cell": {"a": 3.827, "b": 12.906, "c": 9.744}, "sites": [["Sr", "4c", 0, 0.2522, 0.25], ["Cu", "4c", 0, 0.5292, 0.25], ["Sc", "4a", 0, 0, 0], ["S", "4c", 0, 0.9275, 0.25], ["S", "8f", 0, 0.3679, 0.5587]], "relaxed_in": "r²SCAN", "starting_structure": "a calculated one, made by putting other elements into a structure from the Materials Project or the Crystallography Open Database and relaxing it with the learned potential PET-OMat"}, "ground_state": {"method": "r²SCAN", "program": "dft", "energy_above_hull_meV_per_atom": 0, "magnetic_order": "none"}, "notes_on_the_results": {"notes": ["Without the coupling, the valence edge at Γ has three levels within 266 meV. With it, the second pair of levels there lies 114 meV lower than the first, and the third 265 meV lower. The closest fit to one threefold level has a split-off energy of under 1 meV. That doesn't count as a value, since unrelated levels can fit so small an energy by chance.", "Without the coupling, the conduction edge isn't a threefold level that lies clear of the other bands, so it gets no split-off energy."]}, "run_times": {"this_property": ["r²SCAN+SOC single point with band energies (12 atoms, 48 k-points, with a search for the band edges over many further k-points): 15 s on 16 vCPUs (AMD EPYC)."]}}